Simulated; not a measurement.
{"material": "Pm-3m ScPt₃(111) on Pm-3m ScRh₃(111)", "family": "joints between two conductors", "design": {"substrate": "ScRh3", "film": "ScPt3", "fit": 1}, "method": "One abrupt interface between two stoichiometric slabs in vacuum, at 0 K, with the film strained to the substrate. Indices are on the axes of each space group's standard setting. Each crystal was relaxed beforehand in r²SCAN+rVV10 in VASP. The learned potential PET-MAD ranked its faces and endings, and with D3 chose the arrangement, and but for magnetic metals and some other magnets set the film's thinning and inner displacements and each slab's far face, which DFT holds as they are. r²SCAN+rVV10 in our DFT code (PAW, 480 eV, dipole correction) relaxed up to 6 Å on each side of the interface, and the same atoms of each slab alone, for up to three pairs of endings. The values are those of the pair with the highest work of separation less the cost of its two cuts, which is the potential's less what the bare slabs gain in DFT.", "check_against_measurements": {"summary": "The works were compared with published values for 30 pairs. The 6 pairs of solid elements, whose values rest on estimated surface energies, were 0.27 J/m² off (root mean square), but the 24 of a metal on a carbide, nitride or boride, mostly measured as liquid drops and then raised by 28% (the median by which the solid metals' calculated surface energies exceed their liquids' measured surface tensions), were 1.3 J/m² too high on average, and their differences hardly beat predicting none (1.15 against 1.26 J/m²). The work functions of 41 faces, nearly all of elements, were 0.31 eV off, and 0.11 eV too low on average. Works between other compounds, and the distance, are unchecked. About a fifth of the library was added after this comparison: most of its magnets, ordered alloys and semimetals, every crystal of over 24 atoms, and those with Pr, Nd or a noble gas.", "properties": {"work of separation": {"bar": "missed, with an error in a change of 1.18 J/m², against a bar of 0.45 and 1.44 for predicting no change", "least_change_taken_as_resolved": "1.45 J/m²"}, "contact potential": {"bar": "missed, with an error in a change of 0.41 eV, against a bar of 0.30 and 0.82 for predicting no change", "least_change_taken_as_resolved": "0.45 eV"}}}, "warnings": ["Nothing tests how far the two crystals would react in time, or whether this interface could be grown. Other faces, endings or oxygen contents can give very different values."], "substrate": {"formula": "ScRh3", "space_group": "Pm-3m", "lattice_lengths_A": [3.891, 3.891, 3.891], "face": "(111)", "cells_in_the_ending": 1, "outer_planes_before_relaxing": "ScRh₃, ScRh₃ at 2.2 Å", "on_the_relaxed_bare_face": "each element's outermost atom lies at a depth of 0.0 Å for Sc and 0.1 Å for Rh", "bare_work_function_eV": 4.33}, "film": {"formula": "ScPt3", "space_group": "Pm-3m", "lattice_lengths_A": [3.973, 3.973, 3.973], "face": "(111)", "cells_in_the_ending": 1, "outer_planes_before_relaxing": "ScPt₃, ScPt₃ at 2.3 Å", "on_the_relaxed_bare_face": "each element's outermost atom lies at a depth of 0.0 Å for Sc and 0.1 Å for Pt", "note": "The lattice lengths are the unstrained crystal's, and the bare levels the strained film's.", "bare_work_function_eV": 4.97}, "fit": "1 cell of ScPt₃(111) on 1 of ScRh₃(111), with [01-1] along [10-1], in 26.2 Å² and 48 atoms; the film is strained by −2.1% and −2.1% in the plane and +1.7% along its normal", "values": {"work_of_separation_J_per_m2": 4.63, "shortest_distance_across_A": 2.76, "contact_potential_eV": 0.65}, "standard_errors": {}, "definitions": {"work_of_separation_J_per_m2": "The energy to part the interface into two relaxed slabs, with the film still strained.", "shortest_distance_across_A": "The shortest distance between an atom of the substrate and one of the film.", "contact_potential_eV": "The film's work function less the substrate's, on the bare faces that join."}, "search": ["the learned potential PET-MAD, with D3's dispersion, relaxed 32 placings, and has a work of separation of 4.73 J/m² for this one", "ScRh₃ ends, before relaxing and in one cell of its face, in ScRh₃, ScRh₃ at 2.2 Å", "ScPt₃ ends, before relaxing and in one cell of its face, in ScPt₃, ScPt₃ at 2.3 Å"], "other_endings": [], "bonding": "shortest distance across 2.76 Å (Sc–Rh, the film's atom first); contacts within 1.17 times their covalent radii and 0.7 Å of both atoms' shortest: Sc–Rh 11.4 per nm² at 2.76–2.77 Å, Pt–Sc 11.4 per nm² at 2.77–2.78 Å, Pt–Rh 22.9 per nm² at 2.78 Å", "structure": {"cell_A": [[5.503, 0.0, 0.0], [-2.751, 4.765, 0.0], [0.0, 0.0, 38.4]], "symbols": "Sc Rh Rh Rh Sc Rh Rh Rh Sc Rh Rh Rh Sc Rh Rh Rh Sc Rh Rh Rh Sc Rh Rh Rh Sc Pt Pt Pt Sc Pt Pt Pt Sc Pt Pt Pt Sc Pt Pt Pt Sc Pt Pt Pt Sc Pt Pt Pt", "substrate_atoms": 24, "positions_from_the_learned_potential_A": [[2.75, 1.59, 6.64], [-1.37, 3.97, 6.72], [0.0, 1.6, 6.72], [1.37, 3.97, 6.72], [-0.0, 3.18, 8.91], [4.11, 0.8, 8.88], [2.75, 3.16, 8.88], [1.39, 0.8, 8.88], [5.5, 0.0, 11.12], [1.38, 2.38, 11.12], [2.75, 0.0, 11.12], [-1.38, 2.38, 11.12], [2.75, 1.59, 13.37], [-1.38, 3.97, 13.37], [-0.0, 1.59, 13.37], [1.37, 3.97, 13.37], [-0.0, 3.18, 15.61], [4.13, 0.79, 15.61], [2.75, 3.17, 15.61], [1.37, 0.79, 15.61], [2.75, 4.76, 17.84], [1.37, 2.38, 17.84], [-0.0, 4.76, 17.84], [4.12, 2.38, 17.84], [2.74, 4.75, 31.76], [-0.01, 4.73, 31.71], [-1.37, 2.38, 31.71], [1.35, 2.38, 31.71], [-0.01, 3.16, 29.43], [2.74, 3.17, 29.39], [1.36, 0.78, 29.39], [4.12, 0.78, 29.39], [2.74, 1.58, 27.09], [-0.01, 1.58, 27.09], [1.37, 3.96, 27.09], [-1.38, 3.96, 27.09], [2.74, 4.75, 24.75], [-0.01, 4.75, 24.75], [4.12, 2.37, 24.75], [1.37, 2.37, 24.75], [-0.01, 3.16, 22.43], [2.75, 3.17, 22.44], [1.37, 0.78, 22.44], [4.12, 0.78, 22.44], [2.74, 1.58, 20.11], [-0.01, 1.58, 20.12], [1.37, 3.96, 20.12], [-1.38, 3.96, 20.12]], "relaxed_positions_A": [[2.75, 1.59, 6.64], [-1.37, 3.97, 6.72], [0.0, 1.6, 6.72], [1.37, 3.97, 6.72], [-0.0, 3.18, 8.91], [4.11, 0.8, 8.88], [2.75, 3.16, 8.88], [1.39, 0.8, 8.88], [5.5, 0.0, 11.12], [1.38, 2.38, 11.12], [2.75, 0.0, 11.12], [-1.38, 2.38, 11.12], [2.75, 1.59, 13.37], [-1.37, 3.97, 13.37], [0.0, 1.59, 13.37], [1.38, 3.97, 13.37], [-0.0, 3.18, 15.63], [4.13, 0.79, 15.61], [2.75, 3.18, 15.62], [1.37, 0.79, 15.62], [2.74, 4.76, 17.84], [1.37, 2.38, 17.83], [-0.0, 4.77, 17.84], [4.11, 2.37, 17.84], [2.76, 4.75, 31.78], [0.01, 4.73, 31.72], [-1.35, 2.38, 31.72], [1.36, 2.38, 31.72], [0.01, 3.16, 29.45], [2.76, 3.17, 29.4], [1.38, 0.78, 29.41], [4.14, 0.78, 29.41], [2.76, 1.57, 27.1], [0.01, 1.57, 27.1], [1.39, 3.96, 27.1], [-1.36, 3.96, 27.1], [2.76, 4.75, 24.77], [0.01, 4.75, 24.77], [4.14, 2.37, 24.77], [1.39, 2.37, 24.77], [0.0, 3.17, 22.45], [2.75, 3.17, 22.44], [1.38, 0.79, 22.44], [4.13, 0.78, 22.44], [2.74, 1.59, 20.1], [-0.01, 1.58, 20.11], [1.37, 3.97, 20.11], [-1.38, 3.96, 20.12]], "largest_force_eV_per_A": 0.017}, "run_times": ["structure search with the learned potential PET-MAD and D3 (48 atoms): 108 s on 16 vCPUs (AMD EPYC).", "r²SCAN+rVV10 relaxation of a slab in our DFT code, 3 runs (24 to 48 atoms): 32 to 85 s each on 16 vCPUs (AMD EPYC).", "r²SCAN+rVV10 single point of a slab in our DFT code, 3 runs (24 to 48 atoms): 28 to 163 s each on 16 vCPUs (AMD EPYC)."]}